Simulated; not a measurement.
{"formula": "Fr2NaRuF6", "space_group": "Fm-3m", "property": "electric field gradients and quadrupole couplings", "method": {"name": "r²SCAN", "program": "dft", "known_error": "In our tests on 74 crystals, none a known magnet or with a U, 83 quadrupole couplings lay typically 10% from the measured ones, but small ones can be far off, and in four salts with nearly degenerate d orbitals Fe's Mössbauer splittings were mostly 1.6 to 3 times too large."}, "notes": ["The gradients are for atoms at rest. Vzz is the tensor's principal value of largest size. A coupling is the size of eQVzz/h, for the isotope's tabulated quadrupole moment Q (Stone, IAEA, INDC(NDS)-0833, 2021).", "We haven't compared a gradient at Fr with measurement, so the known error doesn't cover it.", "The values leave out spin–orbit coupling.", "The remaining notes are on the crystal's structure and ground state.", "Nearly all the compounds of Fr from which the hull is built are copies of like elements' compounds, so a missing competing phase is likelier than usual.", "The magnetic orders were compared without spin–orbit coupling, which is strong on Ru, and can change which is lowest.", "r²SCAN can choose the wrong magnetic order, or give one to a crystal that really has none."], "caution": "The crystal's structure or ground state is in some doubt; see the notes after the results.", "structure": {"cell": {"a": 8.892}, "sites": [["Fr", "8c", 0.25, 0.25, 0.25], ["Na", "4a", 0, 0, 0], ["Ru", "4b", 0.5, 0.5, 0.5], ["F", "24e", 0.2723, 0, 0]], "relaxed_in": "r²SCAN", "starting_structure": "a guess, made by putting other elements into another crystal's structure, with its cell estimated from like compounds, by learned potentials and a fit to DFT's volumes"}, "values": {"sites": {"Fr": {"Vzz_1e21_V_per_m2": 4.07, "asymmetry": 0.0}, "Na": {"Vzz_1e21_V_per_m2": -0.33, "asymmetry": 0.0, "isotope": "23Na", "quadrupole_coupling_size_MHz": 0.834, "highest_NQR_line_MHz": 0.417}, "Ru": {"Vzz_1e21_V_per_m2": -23.5, "asymmetry": 0.0, "isotope": "101Ru", "quadrupole_coupling_size_MHz": 262, "highest_NQR_line_MHz": 78.5}, "F": {"Vzz_1e21_V_per_m2": 12.7, "asymmetry": 0.0, "Vzz_axis": "along ⟨100⟩ (towards a neighbouring Ru)"}}}, "ground_state": {"method": "r²SCAN", "program": "dft", "energy_above_hull_meV_per_atom": 10, "magnetic_order": "ferromagnetic", "kind_of_order_is_decided_in_this_method": false}, "notes_on_the_results": {"notes": ["Among the atoms of F, Vzz lies along 3 different directions.", "By Löwdin's projections, F's p orbital along the axis of Vzz holds 1.78 electrons, and the two across it 1.97 each on average. These counts move charge from anions to cations, so they compare only between sites with like neighbours, and to about 0.03 electron. In our tests an imbalance of under 0.2 electron followed the gradient poorly.", "The gradients are those of the magnetic state, whose order, uneven filling of the orbitals or slight distortion can give a site a gradient or an asymmetry that the structure's symmetry forbids. Where it makes a site's atoms differ, the largest is given. Vzz runs from +12.2 to +12.7 at F. An NQR line leaves out the hyperfine field of that order, which would split it.", "The remaining notes are on the crystal's structure and ground state.", "The magnetic order is undecided, since the lowest states are too close to rank with confidence.", "The gap depends on the order: in r²SCAN and on the same k-points, another state, with opposed spins and no net moment, has a gap that is 0.06 eV wider.", "A distortion to a lower symmetry strains the crystal by up to 0.6% and shifts atoms by up to 0.04 Å, which is averaged out in the structure that is given.", "Without a U, the gap in r²SCAN of a compound with moments on an open d shell can be several times too narrow."]}, "run_times": {"this_property": ["r²SCAN single point with electric field gradients (10 atoms, 6×6×6 k-mesh, spin-polarised): 36 s on 4 vCPUs (Intel Xeon).", "r²SCAN single point (10 atoms, 6×6×6 k-mesh, spin-polarised): 22 s on 4 vCPUs (AMD EPYC).", "Together these used 3.9 vCPU-minutes."]}}